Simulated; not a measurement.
{"formula": "CuGaS2", "space_group": "I-42d", "property": "how the gap and the moments change with volume and pressure", "method": {"name": "a calculation under pressure, starting from the crystal as relaxed in BLYP", "program": "our DFT code", "run_in": "BLYP", "as_run": ["Our DFT code calculated the response to pressure, in BLYP."], "in_general": "The crystal is held at 2% less and more volume, or 1% if its gap is narrow, with its shape and atoms relaxed, in the ground state's own method and magnetic order. The gap is that method's own, and not a hybrid's. No slope counts where the two sides differ widely, as when another band edge or spin state takes over. Our DFT code or VASP gives each cell's forces, stress, moments and levels. Our DFT code relaxes the atoms, and our own scripts do so for VASP, whose stress they correct for its cutoff. They also choose the cells and take differences."}, "notes": ["Our DFT code calculated the response to pressure, in BLYP."], "values": {"gap's_slope_with_the_logarithm_of_the_volume_in_eV": -4.46, "gap's_slope_with_pressure_in_meV_per_GPa": 71.7, "least_direct_gap's_slope_with_the_logarithm_of_the_volume_in_eV": -4.46, "growth_of_the_moments_for_1%_more_volume_in_%": null, "bulk_modulus_under_hydrostatic_pressure_in_GPa": 62}, "structure": {"cell": {"a": 5.484, "c": 10.842}, "sites": [["Cu", "4a", 0, 0, 0], ["Ga", "4b", 0, 0, 0.5], ["S", "8d", 0.2506, 0.25, 0.125]], "relaxed_in": "BLYP", "starting_structure": "a measured one from the Crystallography Open Database"}, "notes_on_the_results": {"notes": ["Under pressure: with 1% less and more volume (steps of 0.01 in ln V), and the shape and atoms relaxed, the pressure changes by +0.64 and −0.61 GPa, which is a bulk modulus of 62.2 GPa. Each 1% of volume changes a by 0.34% and c by 0.32%.", "The BLYP gap changes by +45 meV when squeezed and by −44 meV when stretched, so dE/d ln V is −4.46 eV and dE/dP is 71.7 meV per GPa.", "The gap stays direct, so the least direct gap has the same slope."]}, "run_times": {"this_calculation": ["Our DFT code, BLYP relaxation in a fixed cell, 5 runs (8 atoms, 245 k-points): from 9 s (1 step) to 44 s (3 steps) on 4 vCPUs (Intel Xeon), summing to 2.0 min.", "Our DFT code, BLYP single point with band energies, 3 runs (8 atoms, 147 k-points, bands at 40 k-points): 22 to 23 s each on 4 vCPUs (Intel Xeon), summing to 67 s.", "Together these used 13 vCPU-minutes."]}}